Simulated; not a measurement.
{"formula": "TiN", "space_group": "Fm-3m", "property": "sound speeds, the Debye temperature, and rough estimates of the thermal conductivity", "method": {"name": "Christoffel's equation for sound, starting from the crystal as relaxed in MS2", "program": "VASP 6.6.1", "run_in": "MS2", "by_quantity": ["Debye temperature, longitudinal speed of sound, transverse speed of sound: MS2, from the elastic constants"], "in_general": "The elastic constants, from strained cells in the ground state's own method, give the speeds and the Debye temperature. Cahill's model gives the conductivity of a glass, and Slack's formula a rough one for the crystal, with no scattering calculated and the anharmonicity guessed from Poisson's ratio. In our test on 51 measured crystals, with r²SCAN's elastic constants, Slack's was typically off by a factor of 2.6, either way. The ground state's own program gives the stresses. Our own scripts fit the elastic constants to them, and apply the published formulas."}, "structure": {"cell": {"a": 4.224}, "sites": [["Ti", "4a", 0, 0, 0], ["N", "4b", 0.5, 0.5, 0.5]], "relaxed_in": "MS2", "starting_structure": "a measured one from the Crystallography Open Database"}, "values": {"longitudinal_sound_speed_of_a_polycrystal_in_km/s": 10.23, "shear_sound_speed_of_a_polycrystal_in_km/s": 6.09, "Debye_mean_of_the_sound_speeds_in_km/s": 6.71, "highest_sound_speed_in_any_direction_in_km/s": 10.83, "lowest_sound_speed_in_any_direction_in_km/s": 5.64, "acoustic_impedance_of_a_polycrystal_in_MRayl": 55.8, "Debye_temperature_from_the_elastic_constants_in_K": 946, "least_lattice_thermal_conductivity_at_300_K_by_Cahill's_model_in_W/(m_K)": 1.72, "lattice_thermal_conductivity_at_300_K_by_Slack's_formula_in_W/(m_K)": null}, "notes_on_the_results": {"notes": ["Sound, from the elastic constants by VASP's MS2: in a polycrystal 10.23 km/s lengthwise and 6.09 in shear, from a bulk modulus of 301 GPa, a shear modulus of 202 GPa and a density of 5.45 g/cm³. Its acoustic impedance is 55.8 MRayl.", "The three waves' speeds in km/s are 10.83, 5.64 and 5.64 along a. Over all directions they range from 5.64 to 10.83.", "Debye temperature: 946 K, from a mean speed of 6.71 km/s, which is over the single crystal's directions and weights the slowest waves most.", "Cahill's model gives 1.72 W/(m K) at 300 K for the conductivity that its lattice would have as a glass, which is roughly the least that it could have.", "In MS2 it is a metal, whose electrons carry and scatter heat, so Slack's estimate is left out."]}, "run_times": {"this_calculation": ["The learned potential PET-OMat, finite-difference Hessian to precondition DFT's relaxation, 2 runs (2 atoms): 1 s each on 4 vCPUs (Intel Xeon).", "VASP, MS2 relaxation in a fixed cell for the elastic constants, 2 runs (2 atoms, 27×27×27 k-mesh, 1 step): 3.0 to 3.1 min each on 16 vCPUs.", "Together these used 97 vCPU-minutes."]}}